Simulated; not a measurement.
{"formula": "Na2HgCdF8", "space_group": "P-1", "property": "magnetic ground state among collinear orders", "method": {"name": "r²SCAN", "program": "dft", "known_error": "On oxides and halides that come out as metals without a U in our tests, it told rightly whether a magnet has a net moment or is an antiferromagnet in 25 of 44, and gave moments to 32 of 38 that have no magnetic order. Its competing phases and elements may have used any of our builds. Put on one zero, their energies agreed within 0.13 meV per atom in nine of ten, but about one magnetic run in fifty ended in another state."}, "notes": ["The moments are spins alone, and a site's is that within a sphere whose radius is about 0.4 of its atom's shortest bond.", "A label such as F1 counts that element's sites, in the structure's order.", "The values with spin–orbit coupling rest on a further run, with no atom moved and the spins started along c. All the others leave it out.", "The polarisation is averaged over about 0.1 eV.", "Without a U, r²SCAN can turn an insulating oxide or halide with moments into a metal.", "r²SCAN can give a metal moments that are too large, or that the real one lacks, and can choose the wrong order."], "caution": "Some of these results are doubtful; see the notes after them.", "structure": {"cell": {"a": 3.86, "b": 5.425, "c": 7.762, "alpha": 83.59, "beta": 88.55, "gamma": 83.7}, "sites": [["Na", "2i", 0.4986, 0.4929, 0.2597], ["Hg", "1a", 0, 0, 0], ["Cd", "1b", 0, 0, 0.5], ["F", "2i", 0.0437, 0.2469, 0.2745], ["F", "2i", 0.0586, 0.2268, 0.7756], ["F", "2i", 0.4399, 0.7596, 0.9774], ["F", "2i", 0.4635, 0.766, 0.4705]], "relaxed_in": "r²SCAN", "starting_structure": "a calculated one from the Alexandria database"}, "values": {"magnetic_order": "ferrimagnetic", "kind_of_order_is_decided_in_this_method": false, "net_moment_μB_per_formula_unit": 0.0, "site_moments_μB": {"Hg": 0.26, "Cd": -0.16, "F1": -0.15, "F2": 0.12, "F3": 0.12, "F4": -0.16}, "spin_polarisation_at_fermi_level_percent": 100, "whole_band_gap_of_the_insulating_spin_eV": 1.27, "with_spin_orbit": {"sizes_of_spin_moments_μB": {"Hg": 0.25, "Cd": 0.15, "F": 0.13}}, "without_it_on_the_same_k_points": {"sizes_of_spin_moments_μB": {"Hg": 0.26, "Cd": 0.16, "F": 0.14}}, "list_of_orders": [{"order": "the ground state's order (spins opposed in none of the Hg–Hg pairs at 3.86 Å, all of the Cd–Hg pairs at 3.88 Å and none of the Hg–Hg pairs at 5.42 Å)", "energy_meV_per_magnetic_atom": 0}, {"order": "spins opposed in all of the Hg–Hg pairs at 3.86 Å, none of the Cd–Hg pairs at 3.88 Å and all of the Hg–Hg pairs at 5.42 Å", "energy_meV_per_magnetic_atom": 0.2}, {"order": "spins opposed in all of the Hg–Hg pairs at 3.86 Å, none of the Cd–Hg pairs at 3.88 Å and none of the Hg–Hg pairs at 5.42 Å", "energy_meV_per_magnetic_atom": 0.3}]}, "ground_state": {"method": "r²SCAN", "program": "dft", "energy_above_hull_meV_per_atom": 34}, "notes_on_the_results": {"notes": ["Another order lies about as low in the rougher runs, and the net moment is small, so the kind of order isn't decided.", "By their coarse meshes of k-points, the list's energies can be several meV off.", "Spins are parallel out to 3.86 Å, and opposed in all of the Cd–Hg pairs at 3.88 Å and in all at 5.40 Å.", "This is the lowest state found from 11 collinear starts. The list's distances and energies, per Hg or Cd atom, are from rougher runs with fewer k-points, on the structure relaxed from parallel spins. Some spins of a parallel start turned over by themselves, so there is no relaxed parallel state to compare with. The list leaves out further states, from +0.4 up.", "The ground state's Fermi level lies about 0.2 eV above a gap of about 0.3 eV, with 1 electron between them for every 12 atoms, and about 0.3 eV below a gap of about 0.4 eV, with 1 hole between them for every 12 atoms. It is a half-metal, with its gap in the spin of the negative moments."]}}